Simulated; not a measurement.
{"material": "P6/mmm LaGa₂(10-12) on I4/mcm CuAl₂(211)", "family": "joints between two conductors", "design": {"substrate": "CuAl2", "film": "LaGa2", "fit": 1}, "method": "One abrupt interface between two stoichiometric slabs in vacuum, at 0 K, with the film strained to the substrate. Indices are on the axes of each space group's standard setting. Each crystal was relaxed beforehand in r²SCAN+rVV10 in VASP. The learned potential PET-MAD ranked its faces and endings, and with D3 chose the arrangement, and but for magnetic metals and some other magnets set the film's thinning and inner displacements and each slab's far face, which DFT holds as they are. r²SCAN+rVV10 in our DFT code (PAW, 480 eV, dipole correction) relaxed up to 6 Å on each side of the interface, and the same atoms of each slab alone, for up to three pairs of endings. The values are those of the pair with the highest work of separation less the cost of its two cuts, which is the potential's less what the bare slabs gain in DFT.", "check_against_measurements": {"summary": "The works were compared with published values for 30 pairs. The 6 pairs of solid elements, whose values rest on estimated surface energies, were 0.27 J/m² off (root mean square), but the 24 of a metal on a carbide, nitride or boride, mostly measured as liquid drops and then raised by 28% (the median by which the solid metals' calculated surface energies exceed their liquids' measured surface tensions), were 1.3 J/m² too high on average, and their differences hardly beat predicting none (1.15 against 1.26 J/m²). The work functions of 41 faces, nearly all of elements, were 0.31 eV off, and 0.11 eV too low on average. Works between other compounds, and the distance, are unchecked. About a fifth of the library was added after this comparison: most of its magnets, ordered alloys and semimetals, every crystal of over 24 atoms, and those with Pr, Nd or a noble gas.", "properties": {"work of separation": {"bar": "missed, with an error in a change of 1.18 J/m², against a bar of 0.45 and 1.44 for predicting no change", "least_change_taken_as_resolved": "1.45 J/m²"}, "contact potential": {"bar": "missed, with an error in a change of 0.41 eV, against a bar of 0.30 and 0.82 for predicting no change", "least_change_taken_as_resolved": "0.45 eV"}}}, "warnings": ["Nothing tests how far the two crystals would react in time, or whether this interface could be grown. Other faces, endings or oxygen contents can give very different values."], "substrate": {"formula": "CuAl2", "space_group": "I4/mcm", "lattice_lengths_A": [5.99, 5.99, 4.791], "face": "(211)", "cells_in_the_ending": 1, "outer_planes_before_relaxing": "CuAl, Al₂ at 0.6 Å, CuAl at 1.1 Å, CuAl at 2.4 Å", "on_the_relaxed_bare_face": "each element's outermost atom lies at a depth of 0.0 Å for Cu and 0.4 Å for Al", "bare_work_function_eV": 4.24}, "film": {"formula": "LaGa2", "space_group": "P6/mmm", "lattice_lengths_A": [4.283, 4.283, 4.457], "face": "(10-12)", "cells_in_the_ending": 1, "outer_planes_before_relaxing": "Ga, Ga at 0.6 Å, La at 1.3 Å, Ga at 1.9 Å", "on_the_relaxed_bare_face": "each element's outermost atom lies at a depth of 0.0 Å for Ga and 0.8 Å for La", "note": "The lattice lengths are the unstrained crystal's, and the bare levels the strained film's.", "bare_work_function_eV": 4.1}, "fit": "2 cells of LaGa₂(10-12) on 2 of CuAl₂(211), with [1-210] along [11-3], in 73.5 Å² and 102 atoms; the film is strained by +1.8% and −2.6% in the plane and +0.5% along its normal", "values": {"work_of_separation_J_per_m2": 2.2, "shortest_distance_across_A": 2.44, "contact_potential_eV": -0.14}, "standard_errors": {"contact_potential_eV": 0.75, "shortest_distance_across_A": 0.04}, "definitions": {"work_of_separation_J_per_m2": "The energy to part the interface into two relaxed slabs, with the film still strained.", "shortest_distance_across_A": "The shortest distance between an atom of the substrate and one of the film.", "contact_potential_eV": "The film's work function less the substrate's, on the bare faces that join.", "standard_errors": "Rough allowances for tied endings, a field in a slab, charge in r²SCAN's bands or a semimetal's gap on the k-mesh. They aren't statistical, and leave out the method's own error."}, "search": ["the learned potential PET-MAD, with D3's dispersion, relaxed 32 placings of 2 pairs of endings, and has a work of separation of 2.25 J/m² for this one", "CuAl₂ ends, before relaxing and in one cell of its face, in CuAl, Al₂ at 0.6 Å, CuAl at 1.1 Å, CuAl at 2.4 Å", "LaGa₂ ends, before relaxing and in one cell of its face, in Ga, Ga at 0.6 Å, La at 1.3 Å, Ga at 1.9 Å"], "other_endings": ["in the same DFT with LaGa₂ ending in La, Ga at 0.6 Å, Ga at 1.3 Å, La at 1.9 Å, which ranks 0.00 J/m² behind: contact potential −1.64 eV and work of separation 2.19 J/m², with a bare work function of 2.60 eV for LaGa₂ and Ga–Cu nearest across (its joined cell's furthest atom, of Al, moved 0.54 Å)", "another pair of endings ties with the first, in this ranking or in the potential's alone, so its values could have come first"], "bonding": "shortest distance across 2.44 Å (Ga–Cu, the film's atom first); contacts within 1.17 times their covalent radii and 0.7 Å of both atoms' shortest: Ga–Cu 6.8 per nm² at 2.44–2.84 Å, Ga–Al 8.2 per nm² at 2.52–2.81 Å, La–Al 6.8 per nm² at 3.17–3.63 Å, La–Cu 4.1 per nm² at 3.33–3.50 Å", "structure": {"cell_A": [[3.538, 7.555, 0.0], [-9.732, 0.0, 0.0], [0.0, 0.0, 38.4]], "symbols": "Cu Al Al Al Al Cu Cu Al Al Al Al Cu Cu Al Al Al Al Cu Cu Al Al Al Al Cu Cu Al Al Al Al Cu Cu Al Al Al Al Cu Cu Al Al Al Al Cu Cu Al Al Al Al Cu Cu Al Al Al Al Cu Cu Al Al Al Al Cu La Ga Ga La Ga Ga La Ga Ga La Ga Ga La Ga Ga La Ga Ga La Ga Ga La Ga Ga La Ga Ga La Ga Ga La Ga Ga La Ga Ga La Ga Ga La Ga Ga", "substrate_atoms": 60, "positions_from_the_learned_potential_A": [[-2.94, 7.14, 7.41], [-4.05, 3.02, 7.78], [-1.9, 5.01, 7.97], [-8.95, 0.11, 7.86], [-1.64, 1.86, 8.19], [-4.33, 5.42, 8.41], [-0.67, 3.69, 9.68], [-3.15, 7.13, 9.9], [-4.32, 1.49, 10.21], [-3.12, 4.08, 10.32], [-5.64, 6.04, 10.58], [-1.88, 1.94, 10.81], [-3.08, 0.22, 12.0], [-0.66, 3.68, 12.21], [-3.17, 5.61, 12.5], [-0.66, 0.65, 12.61], [-3.17, 2.58, 12.93], [-5.6, 6.03, 13.12], [-1.96, 4.33, 14.34], [-3.18, 0.25, 14.56], [-0.75, 2.18, 14.79], [-4.37, 4.8, 14.98], [-2.06, 6.69, 15.31], [-3.22, 2.6, 15.51], [-4.42, 0.8, 16.81], [-2.21, 4.45, 16.89], [-4.55, 6.21, 17.38], [-1.99, 1.31, 17.14], [-4.27, 2.99, 18.1], [-2.23, 6.66, 18.25], [1.92, 7.14, 7.41], [0.81, 3.02, 7.78], [-6.76, 5.01, 7.97], [-4.08, 0.11, 7.86], [-6.51, 1.86, 8.19], [0.54, 5.42, 8.41], [-5.54, 3.69, 9.68], [1.71, 7.13, 9.9], [0.54, 1.49, 10.21], [1.74, 4.08, 10.32], [-0.77, 6.04, 10.58], [-6.74, 1.94, 10.81], [-7.95, 0.22, 12.0], [-5.52, 3.68, 12.21], [1.69, 5.61, 12.5], [-5.53, 0.65, 12.61], [-8.03, 2.57, 12.91], [-0.77, 6.04, 13.13], [-6.78, 4.3, 14.31], [-7.91, 0.22, 14.51], [-5.56, 2.11, 14.9], [0.51, 4.76, 14.89], [2.78, 6.71, 15.08], [-7.96, 2.57, 15.44], [-9.25, 0.8, 16.54], [-6.5, 4.17, 16.87], [0.05, 6.09, 17.2], [-6.85, 1.24, 17.33], [0.33, 3.26, 17.23], [2.63, 6.55, 17.49], [2.4, 6.82, 30.99], [-4.25, 5.36, 30.38], [-6.34, 4.04, 30.18], [-3.34, 2.62, 29.38], [-0.31, 1.18, 28.73], [1.27, 7.36, 28.16], [-5.43, 5.92, 27.39], [-4.22, 0.73, 26.92], [-2.49, 6.84, 26.18], [-1.27, 1.63, 25.58], [-7.99, 0.2, 24.95], [-6.33, 6.34, 24.3], [-5.07, 1.13, 23.6], [1.42, 7.28, 23.14], [-0.37, 5.82, 22.36], [-8.84, 0.65, 21.88], [-4.16, 2.99, 21.03], [-4.04, 5.3, 20.03], [-2.99, 0.12, 19.94], [-6.23, 6.29, 19.75], [1.55, 4.93, 18.97], [0.63, 3.04, 30.99], [-6.02, 1.59, 30.38], [-8.11, 0.27, 30.18], [-1.57, 6.4, 29.38], [1.46, 4.96, 28.73], [-0.5, 3.58, 28.16], [-7.2, 2.14, 27.39], [-2.45, 4.51, 26.92], [-4.26, 3.06, 26.18], [0.5, 5.41, 25.58], [-6.22, 3.98, 24.95], [-8.1, 2.56, 24.3], [-3.31, 4.9, 23.56], [-0.38, 3.51, 23.15], [-2.15, 2.04, 22.32], [-7.1, 4.36, 21.89], [-2.35, 6.75, 21.1], [-5.88, 1.44, 20.01], [-1.21, 3.9, 19.87], [-8.01, 2.54, 19.51], [-0.23, 1.09, 18.98]], "relaxed_positions_A": [[-2.94, 7.14, 7.41], [-4.05, 3.02, 7.78], [-1.9, 5.01, 7.97], [-8.95, 0.11, 7.86], [-1.64, 1.86, 8.19], [-4.33, 5.42, 8.41], [-0.67, 3.69, 9.68], [-3.15, 7.13, 9.9], [-4.32, 1.49, 10.21], [-3.12, 4.08, 10.32], [-5.64, 6.04, 10.58], [-1.88, 1.94, 10.81], [-3.08, 0.22, 12.0], [-0.66, 3.68, 12.21], [-3.17, 5.61, 12.5], [-0.66, 0.65, 12.61], [-3.15, 2.59, 12.95], [-5.59, 6.03, 13.15], [-1.93, 4.35, 14.36], [-3.11, 0.26, 14.58], [-0.71, 2.18, 14.85], [-4.34, 4.87, 15.08], [-2.01, 6.73, 15.35], [-3.19, 2.61, 15.47], [-4.35, 0.85, 16.86], [-2.2, 4.48, 16.95], [-4.51, 6.25, 17.53], [-1.99, 1.55, 17.31], [-4.33, 3.04, 18.21], [-2.18, 6.73, 18.36], [1.92, 7.14, 7.41], [0.81, 3.02, 7.78], [-6.76, 5.01, 7.97], [-4.08, 0.11, 7.86], [-6.51, 1.86, 8.19], [0.54, 5.42, 8.41], [-5.54, 3.69, 9.68], [1.71, 7.13, 9.9], [0.54, 1.49, 10.21], [1.74, 4.08, 10.32], [-0.77, 6.04, 10.58], [-6.74, 1.94, 10.81], [-7.95, 0.22, 12.0], [-5.52, 3.68, 12.21], [1.69, 5.61, 12.5], [-5.53, 0.65, 12.61], [-8.01, 2.58, 12.96], [-0.75, 6.05, 13.15], [-6.73, 4.31, 14.36], [-7.88, 0.24, 14.54], [-5.55, 2.1, 14.96], [0.54, 4.84, 14.97], [2.86, 6.72, 15.16], [-7.95, 2.59, 15.49], [-9.19, 0.83, 16.63], [-6.5, 4.24, 16.96], [0.05, 6.12, 17.32], [-6.78, 1.33, 17.49], [0.36, 3.31, 17.3], [2.62, 6.68, 17.56], [2.33, 6.88, 31.16], [-4.32, 5.42, 30.55], [-6.41, 4.1, 30.35], [-3.41, 2.68, 29.55], [-0.38, 1.24, 28.9], [1.2, 7.42, 28.33], [-5.5, 5.97, 27.56], [-4.29, 0.79, 27.08], [-2.56, 6.89, 26.35], [-1.34, 1.69, 25.75], [-8.06, 0.26, 25.11], [-6.4, 6.39, 24.47], [-5.15, 1.19, 23.73], [1.42, 7.32, 23.2], [-0.43, 5.88, 22.52], [-8.89, 0.71, 22.01], [-4.21, 3.04, 21.19], [-4.1, 5.35, 20.24], [-3.01, 0.18, 20.02], [-6.24, 6.35, 19.83], [1.55, 5.0, 19.07], [0.56, 3.1, 31.16], [-6.09, 1.64, 30.55], [-8.18, 0.32, 30.35], [-1.64, 6.46, 29.55], [1.39, 5.02, 28.9], [-0.57, 3.64, 28.33], [-7.27, 2.2, 27.56], [-2.52, 4.57, 27.08], [-4.33, 3.12, 26.35], [0.43, 5.47, 25.75], [-6.29, 4.04, 25.11], [-8.17, 2.62, 24.47], [-3.38, 4.97, 23.71], [-0.37, 3.54, 23.19], [-2.23, 2.12, 22.51], [-7.14, 4.44, 22.0], [-2.36, 6.79, 21.19], [-5.97, 1.52, 20.29], [-1.23, 3.96, 19.97], [-8.04, 2.6, 19.65], [-0.24, 1.16, 19.08]], "largest_force_eV_per_A": 0.054}, "run_times": ["structure search with the learned potential PET-MAD and D3 (102 atoms): 163 s on 16 vCPUs (AMD EPYC).", "r²SCAN+rVV10 relaxation of a slab in our DFT code, 5 runs (42 to 102 atoms): 48 to 186 s each on 16 vCPUs (AMD EPYC).", "r²SCAN+rVV10 single point of a slab in our DFT code, 5 runs (42 to 102 atoms): 38 to 209 s each on 16 vCPUs (AMD EPYC)."]}